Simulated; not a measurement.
{"formula": "K3TlCr2O8", "space_group": "P-3m1", "property": "electric field gradients and quadrupole couplings", "method": {"name": "r²SCAN", "program": "dft", "known_error": "In our tests on 74 crystals, 83 quadrupole couplings of various elements lay typically 10% from the measured ones, and within 25% four times in five, though small ones can be far off."}, "notes": ["The gradients are for atoms at rest. Vzz is the tensor's principal value of largest size. A coupling is the size of eQVzz/h, for the isotope's tabulated quadrupole moment Q (Stone, IAEA, INDC(NDS)-0833, 2021). A site's number counts its element's sites in the structure's order.", "Spin–orbit coupling is left out, which can move the gradients at and beside Tl. In our tests it moved some heavy elements' by next to nothing, and Bi's in Bi₂Se₃ by over half.", "We haven't compared a gradient at Tl with measurement, so the known error doesn't cover it.", "The remaining notes are on the crystal's structure and ground state.", "In a chromate or an alkali metal's vanadate, the gap in r²SCAN can be too wide, as four were by 15 to 23% in our tests."], "values": {"sites": {"K1": {"Vzz_1e21_V_per_m2": -2.22, "asymmetry": 0.0, "Vzz_axis": "along c", "isotope": "39K", "quadrupole_coupling_size_MHz": 3.24, "highest_NQR_line_MHz": 1.62}, "K2": {"Vzz_1e21_V_per_m2": 0.08, "asymmetry": 0.0, "Vzz_axis": "along c (towards a neighbouring O)", "isotope": "39K", "quadrupole_coupling_size_MHz": 0.117, "highest_NQR_line_MHz": 0.058}, "Tl": {"Vzz_1e21_V_per_m2": -12.2, "asymmetry": 0.0}, "Cr": {"Vzz_1e21_V_per_m2": -0.96, "asymmetry": 0.0, "isotope": "53Cr", "quadrupole_coupling_size_MHz": 3.49, "highest_NQR_line_MHz": 1.74}, "O1": {"Vzz_1e21_V_per_m2": 2.54, "asymmetry": 0.0, "isotope": "17O", "quadrupole_coupling_size_MHz": 1.57, "highest_NQR_line_MHz": 0.471}, "O2": {"Vzz_1e21_V_per_m2": 3.71, "asymmetry": 0.22, "isotope": "17O", "quadrupole_coupling_size_MHz": 2.3, "highest_NQR_line_MHz": 0.682}}}, "structure": {"cell": {"a": 5.933, "c": 8.213}, "sites": [["K", "1a", 0, 0, 0], ["K", "2d", "1/3", "2/3", 0.3072], ["Tl", "1b", 0, 0, 0.5], ["Cr", "2d", "1/3", "2/3", 0.8003], ["O", "2d", "1/3", "2/3", 0.9976], ["O", "6i", 0.1824, 0.8176, 0.7316]], "relaxed_in": "r²SCAN", "starting_structure": "a calculated one from the Alexandria database"}, "ground_state": {"method": "r²SCAN", "program": "dft", "energy_above_hull_meV_per_atom": 44, "magnetic_order": "none"}, "run_times": {"this_property": ["r²SCAN single point with electric field gradients (14 atoms, 240 k-points): 21 s on 4 vCPUs (Intel Xeon)."]}}